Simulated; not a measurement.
{"formula": "LaN", "space_group": "Fm-3m", "property": "infrared spectrum", "method": {"name": "r²SCAN, from the harmonic vibrations at Γ and the Born charges", "program": "dft", "known_error": "In our tests of r²SCAN on 200 measured infrared and Raman lines of 41 crystals, half of the frequencies were within 1.6% and nine in ten within 7%, soft ones worst, but no intensity was compared with a measurement."}, "notes": ["In our runs in r²SCAN the transverse optical mode of such rare-earth nitrides was soft, and imaginary in LaN, NdN and SmN, whose measured structures are cubic. Other calculations also find cubic LaN unstable at 0 K, but stable at 500 K (Chen et al., arXiv:2104.12879). So the real mode may be much stiffer at room temperature, and any value that rests on it is doubtful.", "By symmetry, the optical modes are T1u, seen in infrared spectra alone.", "The remaining notes are on the crystal's structure and ground state.", "A real form can lie above another if it is made at high pressure or temperature. DFT can also misrank two forms, as r²SCAN puts rutile above anatase, and hcp Co above bcc."], "caution": "Some of these results are doubtful; see the notes after them.", "values": {"infrared_active_lines": 1, "strongest_line_cm-1": null}, "structure": {"cell": {"a": 5.305}, "sites": [["La", "4a", 0, 0, 0], ["N", "4b", 0.5, 0.5, 0.5]], "relaxed_in": "r²SCAN", "starting_structure": "a measured one from the Crystallography Open Database"}, "ground_state": {"method": "r²SCAN", "program": "dft", "energy_above_hull_meV_per_atom": 12, "magnetic_order": "none"}, "notes_on_the_results": {"notes": ["In r²SCAN the least direct gap is only 0.20 eV, under our limit of 0.3 eV, below which the response to a field may not be converged. So the spectrum's numbers are only as calculated, and the instability is unsure too. None but the number of lines counts as a value.", "The mode at 203i cm⁻¹ would give the strongest line if its frequency were real.", "The Born charges, as means over directions and each element's atoms, are 5.19 for La and −5.19 for N.", "An imaginary frequency means that in r²SCAN the crystal would distort along that vibration. Moving the atoms along the vibration at 203i cm⁻¹ would lower the space group to I4mm, R3m or Imm2, or further, depending on how its components are combined.", "The highest longitudinal wave lies at 422 cm⁻¹.", "The lines are at their harmonic, transverse frequencies, and a negative one is imaginary. Stability away from Γ wasn't calculated. Intensities are areas, averaged over directions and for a mole of the formula as it's written. A relative one has the largest as 100. Only the main shares of the kinetic energy are given.", "The remaining notes are on the crystal's structure and ground state.", "The crystal lies 12 meV per atom above another structure of this formula, one from our own calculations in space group I4mm.", "In r²SCAN, a gap as narrow as this crystal's is often half the real one, or less."]}, "run_times": {"this_property": ["r²SCAN DFPT Γ-point phonons, permittivity and Born charges with their ground state (2 atoms, 1,024 k-points, 22×22×22 k-mesh for the density and further k-points of its own for the field's response): 16 s on 4 vCPUs (AMD EPYC)."]}}